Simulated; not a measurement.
{"formula": "CaMnIn4S8", "space_group": "R3m", "property": "band gap", "method": {"name": "HSE06, without phonons or spin–orbit coupling", "program": "dft", "known_error": "In our tests on eight chalcogenides of divalent manganese, HSE06 missed the measured gap by 0.3 eV on average, and was about 1 eV too narrow in the one oxide."}, "notes": ["Whether the gap is direct is judged in the zone of the magnetic cell, which is twice as large as the crystal's primitive cell and folds its bands.", "HSE06 can hold up moments and open a false gap in a compound that is really a metal, as many with one d electron or a mixed valence are.", "HSE06 with spin–orbit coupling isn't set up here for magnets.", "Spin–orbit coupling, which is left out, may change this gap.", "The remaining notes are on the crystal's structure and ground state.", "r²SCAN can give a metal moments that are too large, or that the real one lacks, and can choose the wrong order."], "caution": "The crystal's structure or ground state is in some doubt; see the notes after the results.", "structure": {"cell": {"a": 7.788, "c": 18.86}, "sites": [["Ca", "3a", 0, 0, 0], ["Mn", "3a", 0, 0, 0.376], ["In", "3a", 0, 0, 0.7606], ["In", "9b", 0.162, 0.838, 0.2148], ["S", "3a", 0, 0, 0.1398], ["S", "3a", 0, 0, 0.624], ["S", "9b", 0.1531, 0.8469, 0.4657], ["S", "9b", 0.1852, 0.8148, 0.9602]], "relaxed_in": "r²SCAN", "starting_structure": "a calculated one from the Alexandria database"}, "values": {"band_gap_eV": 0.77, "gap_type": "direct", "least_direct_gap_eV": 0.77, "band_gap_with_spin_orbit_eV": null}, "ground_state": {"method": "r²SCAN", "program": "dft", "energy_above_hull_meV_per_atom": 65, "band_gap_eV": 0.0, "magnetic_order": "antiferromagnetic"}, "notes_on_the_results": {"notes": ["The structure was relaxed as a metal's, since r²SCAN leaves it no gap.", "The remaining notes are on the crystal's structure and ground state.", "The ground state's bands, in r²SCAN, touch or overlap only slightly, and that functional can close a real gap."]}, "run_times": {"this_property": ["HSE06 single point with band energies, 2 runs (28 atoms, 24 k-points, bands at 5 k-points, spin-polarised): 2.3 to 2.9 min each on 32 vCPUs (AMD EPYC).", "PBEsol+U single point, 2 runs (28 atoms, 4 k-points, spin-polarised): 15 to 20 s each on 4 vCPUs (AMD EPYC).", "PBEsol+U search for the lowest filling of the orbitals (28 atoms, 4 k-points, spin-polarised, light settings): 18 s on 4 vCPUs (AMD EPYC).", "HSE06 single point with band energies (28 atoms, 24 k-points, bands at 5 k-points, spin-polarised): 19 min on 32 vCPUs (AMD EPYC).", "Together these used 13 vCPU-hours."]}}